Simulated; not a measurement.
{"formula": "HfVGe", "space_group": "P4/nmm", "property": "phonon spectrum", "method": {"name": "harmonic phonons by finite displacements in r²SCAN", "program": "The DFT code for the forces and phonopy 4.13 for the interpolation, with our own scripts for the force constants and sums", "known_error": "In our tests on crystals that r²SCAN makes magnetic metals, the highest optical frequency at Γ, without any longitudinal shift, was typically 4% from the measured one and at worst 19% (12 crystals), but it gave a stable ferromagnet (hcp Co) a large imaginary mode in two programs."}, "notes": ["The force constants are from frozen waves at 12 distinct wavevectors, on a superlattice that is at least 14 Å across.", "The electrons are smeared by 0.15 eV, which weakens any anomaly that comes from the Fermi surface.", "The sums over the modes are given whether or not the crystal survives to each temperature, and leave out anharmonicity, thermal expansion, the electrons' part and the spins' part.", "The k-points can move a metal's low modes far: in our tests a denser mesh raised one by half in one metal, and made a large imaginary one real in another.", "The spectrum is that of this magnetic state, and weak moments that the real metal lacks could hide an instability.", "An instability that the Fermi surface causes between the calculated wavevectors could be missed, as could a weak one to a uniform strain.", "The Debye temperature is that of a Debye spectrum with the same mean frequency, and can lie far from the usual one, which rests on the sound waves.", "The dispersion's lines are in the reciprocal axes of the conventional cell, and run from Γ up to the wave that doubles the primitive cell. A point with * is interpolated, which is least sure for the lowest branches, and can make a real mode imaginary.", "The values leave out spin–orbit coupling."], "caution": "The crystal's structure or ground state is in some doubt; see the notes after the results.", "values": {"has_imaginary_modes": false, "highest_frequency_cm-1": 315, "optical_frequencies_at_gamma_cm-1": [102, 102, 139, 164, 164, 174, 209, 223, 223, 248, 248, 301, 301, 302, 315], "frequencies_at_zone_boundary_cm-1": {"Z": [70, 70, 70, 70, 99, 127, 141, 164, 164, 220, 220, 223, 248, 248, 299, 303, 303, 312], "M": [94, 94, 108, 108, 121, 121, 153, 153, 180, 180, 214, 214, 243, 243, 286, 286, 307, 307], "A": [101, 101, 102, 102, 126, 126, 152, 152, 179, 179, 222, 222, 241, 241, 285, 285, 305, 305], "R": [102, 102, 132, 132, 137, 137, 179, 179, 190, 190, 214, 214, 256, 256, 274, 274, 308, 308], "X": [110, 110, 131, 131, 137, 137, 170, 170, 193, 193, 213, 213, 259, 259, 276, 276, 308, 308]}, "dispersion_cm-1": {"(ζ, 0, 0)": {"ζ = 0": [0, 0, 0, 102, 102, 139, 164, 164, 173, 209, 223, 223, 248, 248, 301, 301, 302, 315], "ζ = 1/8*": [36, 44, 50, 106, 108, 138, 155, 170, 175, 218, 220, 222, 244, 247, 296, 300, 303, 314], "ζ = 1/4": [69, 85, 95, 115, 122, 135, 142, 177, 183, 212, 218, 229, 237, 250, 287, 296, 303, 312], "ζ = 3/8*": [94, 116, 119, 126, 132, 135, 149, 178, 190, 202, 212, 222, 245, 260, 274, 289, 304, 310], "ζ = 1/2": [110, 110, 131, 131, 137, 137, 170, 170, 193, 193, 213, 213, 259, 259, 276, 276, 308, 308]}, "(ζ, ζ, 0)": {"ζ = 0": [0, 0, 0, 102, 102, 139, 164, 164, 173, 209, 223, 223, 248, 248, 301, 301, 302, 315], "ζ = 1/8*": [26, 51, 87, 104, 118, 137, 161, 161, 175, 214, 222, 225, 242, 248, 294, 296, 303, 313], "ζ = 1/4": [55, 93, 107, 126, 132, 139, 154, 170, 174, 205, 221, 223, 230, 271, 272, 288, 303, 310], "ζ = 3/8*": [81, 108, 109, 117, 123, 124, 149, 176, 183, 185, 210, 220, 233, 249, 284, 286, 305, 308], "ζ = 1/2": [94, 94, 108, 108, 121, 121, 153, 153, 180, 180, 214, 214, 243, 243, 286, 286, 307, 307]}, "(0, 0, ζ)": {"ζ = 0": [0, 0, 0, 102, 102, 139, 164, 164, 173, 209, 223, 223, 248, 248, 301, 301, 302, 315], "ζ = 1/8*": [19, 19, 32, 100, 100, 137, 164, 164, 170, 212, 222, 222, 248, 248, 301, 301, 302, 314], "ζ = 1/4*": [37, 37, 61, 94, 94, 134, 160, 164, 164, 217, 221, 221, 248, 248, 301, 302, 302, 313], "ζ = 3/8*": [54, 54, 84, 84, 86, 130, 148, 164, 164, 221, 221, 222, 248, 248, 300, 303, 303, 312], "ζ = 1/2": [70, 70, 70, 70, 99, 127, 141, 164, 164, 220, 220, 223, 248, 248, 299, 303, 303, 312]}}, "density_of_states": {"bin_width_cm-1": 20, "percent_of_modes": [0, 0, 1, 2, 5, 10, 14, 5, 8, 5, 10, 9, 6, 4, 8, 11]}, "mean_frequency_cm-1": 193, "mean_frequency_by_element_cm-1": {"Hf": 129, "V": 241, "Ge": 211}, "debye_temperature_of_the_mean_frequency_K": 371, "widest_gap_cm-1": 0, "zero_point_energy_meV_per_atom": 36.0, "vibrational_free_energy_meV_per_atom": {"50 K": 36, "100 K": 33, "200 K": 17, "298 K": -9, "600 K": -131, "1000 K": -352}, "vibrational_entropy_J_per_K_mol_atoms": {"50 K": 2.1, "100 K": 8.6, "200 K": 21.0, "298 K": 29.8, "600 K": 46.5, "1000 K": 59.1}, "isochoric_heat_capacity_J_per_K_mol_atoms": {"50 K": 5.2, "100 K": 13.9, "200 K": 21.0, "298 K": 23.0, "600 K": 24.4, "1000 K": 24.8}, "isochoric_specific_heat_at_298_K_J_per_g_K": 0.229, "mean_on_site_force_constant_N_per_m": {"Hf": 193, "V": 187, "Ge": 205}, "rms_displacement_along_one_axis_at_298_K_Å": {"Hf": 0.06, "V": 0.065, "Ge": 0.063}, "rms_displacement_along_one_axis_at_0_K_Å": {"Hf": 0.029, "V": 0.039, "Ge": 0.035}, "rms_displacement_by_axis_at_298_K_Å": {"Hf": {"c": 0.059, "perpendicular to c": 0.06}, "V": {"c": 0.056, "perpendicular to c": 0.07}, "Ge": {"c": 0.063, "perpendicular to c": 0.063}}}, "structure": {"origin_choice": 2, "cell": {"a": 3.691, "c": 7.26}, "sites": [["Hf", "2c", 0.25, 0.25, 0.3622], ["V", "2a", 0.75, 0.25, 0], ["Ge", "2c", 0.25, 0.25, 0.7496]], "relaxed_in": "r²SCAN", "starting_structure": "a calculated one from the Open Quantum Materials Database"}, "ground_state": {"method": "r²SCAN", "program": "dft", "energy_above_hull_meV_per_atom": 0, "magnetic_order": "antiferromagnetic", "kind_of_order_is_decided_in_this_method": false}, "notes_on_the_results": {"notes": ["The zone's boundary is listed only where a wave doubles the cell. The softest mode there has 79% of its kinetic energy on Hf and 20% on Ge, and moves the atoms mostly perpendicular to c. Hf moves furthest.", "The spectrum has no gap wider than 6 cm⁻¹.", "The forces are those of its calculated antiferromagnetic order at 0 K.", "The remaining notes are on the crystal's structure and ground state.", "The magnetic order is undecided, since the lowest states are too close to rank with confidence. Only some starts reach its moments, and DFT often gives such a metal moments that the real one lacks, so this one's may not be real."]}, "run_times": {"this_property": ["r²SCAN single point, 20 runs (spin-polarised): from 31 s (12 atoms, 512 k-points) to 7.3 min (24 atoms, 256 k-points) on 16 vCPUs, summing to 80 min.", "r²SCAN single point, 18 runs (48 atoms, 128 k-points, spin-polarised): 6.6 to 10 min each on 32 vCPUs (AMD EPYC), summing to 2.3 h.", "phonopy, phonon spectrum and thermal properties from given force constants (6 atoms): 1 s on 4 vCPUs (AMD EPYC).", "phonopy, phonon density of states from given force constants (6 atoms): 1 s on 4 vCPUs (AMD EPYC).", "phonopy, phonon dispersion from given force constants (6 atoms): 1 s on 4 vCPUs (AMD EPYC).", "Together these used 96 vCPU-hours."]}}